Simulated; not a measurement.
{"formula": "Ti2Ag", "space_group": "I4/mmm", "property": "relaxed structure and ground state", "method": {"name": "BLYP", "program": "dft", "in_general": "The crystal is relaxed with density functional theory in a plane-wave PAW code, using BLYP, a GGA functional, with spin. DFT starts from a learned potential's guess (PET-MAD or PET-OMat) where that lies near the starting structure, and from the starting structure too where the guess goes far. A few collinear magnetic orders are tried wherever a moment survives, and the relaxation keeps the starting symmetry unless such an order lowers it. All this is at 0 K, for perfectly ordered crystals, without zero-point energy, spin–orbit coupling, a Hubbard U or long-range dispersion forces."}, "values": {"volume_Å3_per_atom": 18.09, "density_g_per_cm3": 6.23, "formation_energy_eV_per_atom": -0.073, "band_gap_eV": 0.0, "magnetic_order": "none"}, "structure": {"cell": {"a": 2.967, "c": 12.33}, "sites": [["Ti", "4e", 0, 0, 0.3257], ["Ag", "2a", 0, 0, 0]], "relaxed_in": "BLYP", "starting_structure": "a calculated one from the Materials Project", "before_relaxation": {"space_group": "I4/mmm", "cell": {"a": 2.945, "c": 11.824}, "sites": [["Ti", "4e", 0, 0, 0.3285], ["Ag", "2a", 0, 0, 0]]}}, "notes_on_the_results": {"notes": ["Relaxed Ti₂Ag: space group I4/mmm, 3 atoms in the primitive cell, 18.09 Å³ per atom, 6.23 g/cm³", "Neighbours: Ti has 8 Ti (4 at 2.81 and 4 at 2.97 Å) and 4 Ag at 3.00 Å [cuboctahedron]. Ag has 4 Ag at 2.97 Å and 8 Ti at 3.00 Å [cuboctahedron].", "Formation energy: −0.073 eV per atom, from hcp Ti (space group P6_3/mmc) and fcc Ag (space group Fm-3m).", "Magnetism: no moments. No lower state came from starting with parallel spins.", "Band gap (BLYP): none, so it is a metal. The density of states at the Fermi level, averaged over about 0.1 eV, is 0.85 per eV per atom."]}, "run_times": {"this_calculation": ["BLYP single point, 4 runs (3 atoms): from 4 s (243 k-points, spin-polarised) to 7 s (576 k-points, spin-polarised, light settings) on 4 vCPUs, summing to 20 s.", "BLYP relaxation, 2 runs (3 atoms): 9 s (800 k-points, 6 steps) and 16 s (3,888 k-points, 4 steps) on 4 vCPUs.", "BLYP single point with band energies (3 atoms, 800 k-points, bands at 346 k-points): 9 s on 4 vCPUs (Intel Xeon).", "Together these used 3.6 vCPU-minutes."]}}